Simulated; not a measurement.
{"formula": "ZrTi2Ga2", "space_group": "P4/mbm", "property": "altermagnetism and spin splitting", "method": {"name": "r²SCAN", "program": "dft", "known_error": "Its classing of a given order agreed with a second analysis for all 137 antiferromagnets in our tests, so it is as sure as the calculated order and structure."}, "notes": ["In the calculated order, spins are opposed in all of the Ti–Ti pairs at 3.26 Å and in none at 3.65 Å. The real crystal's pattern can be another.", "The remaining notes are on the crystal's structure and ground state.", "r²SCAN can give a metal moments that are too large, or that the real one lacks, and can choose the wrong order."], "values": {"is_altermagnet": false, "largest_spin_moment_within_a_sphere_μB": 0.75}, "structure": {"cell": {"a": 7.316, "c": 3.263}, "sites": [["Zr", "2a", 0, 0, 0], ["Ti", "4h", 0.1765, 0.6765, 0.5], ["Ga", "4g", 0.3778, 0.8778, 0]], "relaxed_in": "r²SCAN", "starting_structure": "a calculated one from the Alexandria database"}, "ground_state": {"method": "r²SCAN", "program": "dft", "energy_above_hull_meV_per_atom": 81, "magnetic_order": "antiferromagnetic"}, "notes_on_the_results": {"notes": ["It isn't an altermagnet, since a translation takes one spin's atoms to the other's, which makes the two spins' bands the same at every k-point. None of the orders that were searched is one."]}}